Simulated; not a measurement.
{"formula": "SrCaZnAs2", "space_group": "Cmc2_1", "property": "large polarons", "method": {"name": "r²SCAN+rVV10, by Fröhlich's model and Feynman's solution of it, from the band masses, the Born charges and the vibrations at Γ, with the response to a field in r²SCAN", "program": "dft", "known_error": "In our tests on six simple semiconductors and halides, the electrons' coupling lay within 20% of the value that follows from measurements in five (listed by Devreese, arXiv:cond-mat/0004497) and was half of it in CuCl (whose measured phonon we took from memory), and holes, edges of d or f bands and compounds of Pb, Bi or Po weren't tested."}, "notes": ["Spin–orbit coupling is left out. Where an edge is made of the levels of As, other than s levels, it can change that carrier's mass severalfold, and the other values change with the mass.", "Masses are in electron masses, at the polar phonons' energy from each band edge, and α is the Fröhlich coupling. The model leaves out short-range forces, which can trap a carrier whatever its α.", "Here k is in the reciprocal vectors of the cell that is given."], "caution": "Some of these results are doubtful; see the notes after them.", "structure": {"cell": {"a": 4.261, "b": 16.57, "c": 6.993}, "sites": [["Sr", "4a", 0, 0.2024, 0], ["Ca", "4a", 0, 0.025, 0.3083], ["Zn", "4a", 0, 0.408, 0.1511], ["As", "4a", 0, 0.1641, 0.5573], ["As", "4a", 0, 0.44, 0.5195]], "relaxed_in": "r²SCAN+rVV10", "starting_structure": "a guess, made by putting other elements into another crystal's structure, and relaxing or resizing it with learned potentials"}, "values": {"electron_frohlich_coupling": 0.702, "electron_polaron_binding_meV": 18, "electron_polaron_mass_m_e": 0.37, "hole_frohlich_coupling": 0.759, "hole_polaron_binding_meV": 20, "hole_polaron_mass_m_e": 0.63, "mean_longitudinal_polar_phonon_meV": 26}, "ground_state": {"method": "r²SCAN+rVV10", "program": "dft", "energy_above_hull_meV_per_atom": 0, "magnetic_order": "none"}, "notes_on_the_results": {"notes": ["ε∞ is 9.12 and ε₀ is 16.0, and 1/ε∞ − 1/ε₀, as a mean over directions, is 0.0471. The longitudinal polar modes that screen most lie between 18 and 31 meV.", "Electrons, at the zone-boundary point k = (0, 1, 0): the conductivity mass is 0.31, and α uses ⟨√m⟩² = 0.39. Summed over the polar modes, α is 0.70, and with a mean phonon of 25 meV the length √(ħ/2mω) is 19.5 Å. The polaron is bound by 18.0 meV, and its mass is 0.37. With the band's anisotropy, the coupling is taken to add to the polaron's mass as α = 0.87 would in a round band. By direction and band, the masses run from about 0.14 to 1.0 or more, so one mass stands for them only roughly.", "Holes, at Γ: the conductivity mass is 0.54, and α uses ⟨√m⟩² = 0.48, over 2 bands. Summed over the polar modes, α is 0.76, and with a mean phonon of 26 meV the length √(ħ/2mω) is 17.5 Å. The polaron is bound by 19.8 meV, and its mass is 0.63. With the band's anisotropy, the coupling is taken to add to the polaron's mass as α = 0.84 would in a round band. By direction and band, the masses run from about 0.11 to 1.3 or more, so one mass stands for them only roughly.", "With so narrow a calculated gap, ε∞ and a light band's mass can be far off, and the polarons' values with them.", "The remaining notes are on the crystal's structure and ground state.", "At its size, the gap in r²SCAN+rVV10 is typically 20 to 40% too narrow, by our tests, and can be under half the real one."]}, "run_times": {"this_property": ["r²SCAN+rVV10 finite-difference Γ-point phonons with their ground state (10 atoms, 135 k-points): 1.7 min on 16 vCPUs (AMD EPYC).", "r²SCAN DFPT permittivity and Born charges with their ground state (10 atoms, 135 k-points, 288-point k-mesh for the density and further k-points of its own for the field's response): 99 s on 16 vCPUs (AMD EPYC).", "r²SCAN+rVV10 single point with band energies, 2 runs (10 atoms, 48 k-points, bands at 56 k-points): 11 s each on 16 vCPUs (AMD EPYC).", "Together these used 60 vCPU-minutes."]}}